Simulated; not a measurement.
{"film": "amorphous In–Zn oxide (In:Zn = 1:3)", "defect": "one added H", "method": "Plane-wave PAW DFT in our DFT code, at the one k-point (¼, ¼, ¼) and at the film's own fixed lattice. r²SCAN found the structures, with the middle of a smooth cutoff at 330 eV in the searches and then at 540 eV. HSE06, DD-PBE0 and HISS are single points at those structures, at 510 eV. DD-PBE0 has 1/ε∞ = 0.252 of exact exchange, by the film's calculated ε∞, and HISS is a double range-separated hybrid. An even number of electrons was relaxed without spin, and then tested for a lower magnetic state in r²SCAN, but in the hybrids only at saddles with a narrow gap. \"HSE06, relaxed\" is no single point, but has each structure converged again in HSE06. At each charge DFT relaxed starting structures about the site, and for a full shell that stayed there a learned potential proposed more. The lowest form at the site was taken, which needn't be the lowest in the cell. Where hops were searched, it then settled, step by step, into any lower minimum that it reaches with its electrons kept, either over less than 0.2 eV or, if that minimum is no hop away, by a way no higher than its lowest hop. Values are for the settled form unless they say otherwise. H was searched throughout one sphere, of radius 3.5 Å about an O, so its forms lie at different places. At +1 it's a hydroxyl. At −1 it was searched as H⁻ on metal, and separately as a hydroxyl beside two electrons that metals trap within 4.2 Å of the H, and a level takes the lower of those in each method unless it says otherwise. That second search mostly began by drawing two metals together as the O between them made way. It had no learned potential, hops or settling, so how fast its form arises is unknown, and charge 0 wasn't started from it. A formation energy has the Fermi level at the conduction edge, counts O from ½O₂ and H from ½H₂ at rest, and has Kumagai and Oba's correction for a charge's images. A level (q/q′) is the Fermi level at which those charges tie. Levels are counted from the same method's conduction edge in the perfect cell, with its atoms at rest, so a negative one is in the gap and a positive one in the band. A hop moves an O or H by over 1.5 Å to another site, or changes what an H is bonded to. It keeps any trapped electrons at every minimum and saddle on its way, and in r²SCAN has a barrier back of at least 0.15 eV. Its barrier is r²SCAN's highest saddle over the start, with no zero-point energy or correction for images. Where it has several, those within 0.1 eV of that one were tested too, and some lower ones, as where its prefactor is large. Its rate adds the waiting time over any of them that lengthens the wait by a quarter or more in some method. An untested one may still be the slowest. A rate is along that one way, and counts no time in any minimum but the start. A hop's end may fall further. A single hop may be undone, so these aren't the activation energies of diffusion. Rates are from harmonic transition-state theory with quantum modes and no thermal expansion, times Skodje and Truhlar's tunnelling factor for a parabolic barrier. A prefactor is one saddle's rate divided by exp(−barrier/kT), so it includes the zero-point energy, which the barrier leaves out. Every method's rate has r²SCAN's prefactor, in which any other mode within 15 cm⁻¹ of zero counts as 15. A site that has no such form, as one that traps nothing, has no value. A hop is a site's lowest of its sort in r²SCAN, even where the defect would sooner ionise. A site has no value where none of that sort was converged, and may have none where its search suggests a lower one, so those that have one needn't be typical. Nor has it one in a method in which the hop is shallow, with a filled level at its start or a counted saddle over the conduction edge or within 0.3 eV of it. Two sites of a cell that give the same values, as where they lead to one form, count once. Each quantity is over the sites that have it in all the methods shown, and a method that lacks over a fifth of its sites isn't shown. Sites are grouped by the metals about the vacant site, the hydroxyl's O or the hydride, and for a level about the O that was taken out.", "film's_making": "The film is modelled by 7 cubic, periodic and stoichiometric cells of 153 atoms, with no surface and no hydrogen of their own. A learned potential cooled each from a melt, at 30 K/ps from 1,900 to 700 K, at no pressure. Most compositions were cooled more slowly, but those like this one then tend to crystallise. 3 more of this film's cells were dropped for beginning to crystallise. r²SCAN relaxed the cells to zero pressure, though a cube keeps a shear stress of about 1 GPa, and aged them: it put a vacancy (neutral, and +2) or a proton at each O, or a hydride beside each metal atom, relaxed, undid that and relaxed again, and kept any form that was over 0.04 eV lower with no O–O or metal–metal bond. A wider search can still find lower ones. A sputtered or ALD film isn't made so, and its structure may differ.", "known_errors": {"levels": "At 34 sites r²SCAN's search was repeated with twice the effort and another seed. Of their 60 forms, 49 kept their energy within 0.05 eV. Seven came out lower, by up to 0.4 eV (about 30% of r²SCAN's gap), and four higher, by up to 0.75. Forms in five compositions were relaxed again in cells eight times as large, in r²SCAN at the lower cutoff and with no new search. Some bare vacancies then gave their electrons to the band, and fell by 0.4 to 1.5 eV (30% of r²SCAN's gap or more), so the small cell can hold forms that a film wouldn't. They were all three neutral ones whose filled level lay within 0.3 eV of the conduction edge, three of 13 from there to 0.7, and seven of nine at +1 within 0.6, but none of 13 deeper forms. With electrons kept at the defect, 39 levels moved by 0.05 eV (root mean square; 4% of that gap), and 81 formation energies by 0.06, but 20 others, in which more than five atoms move over 0.5 Å, by 0.18 (15%). At the same structures, 16 r²SCAN levels differed in VASP by 0.04 eV, and 40 formation energies by 0.07 (root mean squares; 3 and 5% of the gap). From each method's conduction edge, 29 levels lay on average 0.57 eV higher in r²SCAN than in the RPA with G₀W₀'s edge, and 0.40 higher in HSE06 (19 and 14% of G₀W₀'s gap). DD-PBE0's and HISS's differed from the RPA's by 2 and 5% of it (root mean squares), though their gaps are 17% wider. Those tests were made before the hydroxyl was searched at −1. With about twice the starts its energy stayed within 0.05 eV at 17 of 24 sites, fell at six, by up to 0.3 eV (about 25% of r²SCAN's gap), and rose at one, by 0.4. A site then also starts from the whole cell's other minima, which lowered about one in eight, by a median of 0.3 eV and up to 1.2. Others may be missed by as much. In cells eight times as large, 20 forms with two electrons trapped beside one H were relaxed again too. Five of the nine whose filled level lay over r²SCAN's conduction edge or within 0.3 eV of it gave them to the band, but none of 11 deeper ones. With their electrons kept, their levels moved by 0.05 eV (root mean square; 3% of r²SCAN's gap). With the hydroxyl, 13 r²SCAN levels differed in VASP by 0.02 eV (2% of the gap), and 11 lay on average 0.57 eV over the RPA's, HSE06's 0.36 over, DD-PBE0's 0.04 under and HISS's 0.06 over (19, 12, 1 and 2% of G₀W₀'s gap). The correction for images puts its whole charge at the H, which by a model of two point charges lowers its level by about 0.02 eV.", "hops": "At 34 sites r²SCAN's search was repeated with twice the effort and another seed. Of their 50 lowest barriers, 37 stayed within 0.05 eV. The rest moved by a median of 24%, and three several-fold, mostly as the defect began in another form. At the full cutoff and with opposite finite differences, 12 hops' r²SCAN prefactors moved by 0.08 of a decade (root mean square; 20%), but the harmonic approximation itself wasn't tested. Converged again in cells eight times as large, in r²SCAN at the lower cutoff, 61 barriers moved by 0.10 eV (root mean square; 12% of their mean), and most where the defect rearranges the film widely. Nine more had saddles whose filled level lay over r²SCAN's conduction edge or within 0.3 eV of it, and at least four of those ionised. Even with their electrons kept at the defect, the nine fell by 25% on average (17% in HSE06 at those structures), and two by over 75%. At the same structures, 31 r²SCAN barriers differed in VASP by 0.05 eV (root mean square; 6%). Against the RPA at the same structures, 36 barriers of defects with H were on average 12% lower in r²SCAN, and 7 to 8% in HSE06 and DD-PBE0, while HISS's scattered by 12%. For 24 of bare vacancies, the root mean square difference was 5% in HSE06 and DD-PBE0, 10% in r²SCAN and 14% in HISS. "}, "lab_check": {"levels": "We found no measured thermodynamic level or formation energy of this defect in an amorphous film, so those and their trends with composition are unchecked. r²SCAN and HSE06 make H a shallow donor in crystalline ZnO, In₂O₃ and β-Ga₂O₃, as H or muonium is observed to be, while DD-PBE0 and HISS put its (+1/−1) level 0.3 eV under β-Ga₂O₃'s conduction edge. In dense amorphous InGaZnO₄ each method makes the lowest H⁺ stabler than the lowest H⁻ up to the conduction edge, in all eight cells, and in HSE06 no neutral atom was stable at any of 58 sites, as measured carriers and muons imply. A hydroxyl beside two trapped electrons, which was searched after that check, is stabler than the cell's lowest H⁺ at the edge in one of them in DD-PBE0 and HISS, and in none in r²SCAN or HSE06. With no bar set, H⁻'s filled level there (at the 50 or so sites where it stood out from the valence band) was on average 27% shallower in HSE06 than a measured state that grows with H but may be OH's, and 3 to 6% deeper in HISS and DD-PBE0. Five of hydrogen's harmonic wavenumbers in crystalline ZnO and In₂O₃ were 5.3% from measured ones in r²SCAN (root mean square, with the stretches' anharmonicity taken out), which just misses our bar of 5%. HSE06's gap of amorphous InGaZnO₄ is 21% under measured ones, and DD-PBE0's and HISS's are 8 to 9% over.", "hops": "We found no measurement of single hops in a film, or of H⁻'s, so only H⁺'s long-range diffusion was tested. For H⁺ in crystalline In₂O₃, HSE06's diffusivity at 450 °C was 6 times the measured one, within our bar of 30 times, but its activation energy was 44% (0.21 eV) too high, which misses our bar of 25%. In amorphous InGaZnO₄, HSE06's diffusivity (a geometric mean of eight cells) was off from four measured ones by a factor of 12 (from the logarithms' root mean square), within the bar of 30, being about 12 times too low at 100 °C and 19 times too high at 400. Its activation energy was 54% (0.44 eV) over the slope through those four, which misses the bar of 25%, and the other methods' were 46 to 68% over. The search was widened after the first comparison, in which HSE06 had a factor of 14 and 61%. The four are from one study, by way of a later paper's figure, of films rich in H whose ratio we took to be 1:1:1, and don't lie on one line: deuterium's slope up to 200 °C is 0.89 eV, and H's from 300 °C is 1.29. In crystalline ZnO, where we set no bar as measured slopes disagree, HSE06's diffusivity at 300 °C was about 85 times two measured ones, which traps may lower. Models of films' anneals and transistors' drift that were built on like calculations have missed their tests against measurements."}, "density_g/cm³": 6.03, "sites": "28 in 7 cells, each chosen at random, apart from its cell's others", "of_which_are_in_a_lower_form_of_their_cell,_to_which_the_defect_led,_and_needn't_be_typical": 1, "mean_gap_eV": {"r²SCAN": 0.94, "HSE06": 2.06, "DD-PBE0": 2.77, "HISS": 2.94, "HSE06, relaxed": 2.1}, "sites_that_trap_no_further_electrons_in_r²SCAN,_which_alone_searched_them": 0, "other_sites_by_their_stable_charge_at_the_conduction_edge,_before_any_hop": {"r²SCAN": {"+1": 28}, "HSE06": {"+1": 28}, "DD-PBE0": {"+1": 28}, "HISS": {"+1": 28}, "HSE06, relaxed": {"+1": 28}}, "sites_whose_lowest_way_out_found_in_r²SCAN_is_to_ionise,_by_charge": {"−1": 3}, "the level (+1/−1) from the conduction edge, in eV": {"sites": 28, "mean": {"r²SCAN": 1.16, "HSE06": 1.0, "DD-PBE0": 0.7, "HISS": 0.7, "HSE06, relaxed": 0.97}, "standard_deviation": {"r²SCAN": 0.21, "HSE06": 0.22, "DD-PBE0": 0.22, "HISS": 0.24, "HSE06, relaxed": 0.22}, "least": {"r²SCAN": 0.71, "HSE06": 0.52, "DD-PBE0": 0.22, "HISS": 0.24, "HSE06, relaxed": 0.49}, "most": {"r²SCAN": 1.52, "HSE06": 1.3, "DD-PBE0": 1.01, "HISS": 1.08, "HSE06, relaxed": 1.27}, "note": "At 17 of those 28 sites it rests on a form that is shallow in r²SCAN, with a filled level over the conduction edge or within 0.3 eV of it, and half or more of such forms ionised in a larger cell."}, "the level (+1/−1) from the conduction edge once each charge has made the most downhill of its lowest few hops, if any, in eV": {"sites": 28, "mean": {"r²SCAN": 1.14, "HSE06": 0.98, "DD-PBE0": 0.67, "HISS": 0.68, "HSE06, relaxed": 0.95}, "standard_deviation": {"r²SCAN": 0.21, "HSE06": 0.22, "DD-PBE0": 0.22, "HISS": 0.23, "HSE06, relaxed": 0.22}, "least": {"r²SCAN": 0.61, "HSE06": 0.45, "DD-PBE0": 0.15, "HISS": 0.2, "HSE06, relaxed": 0.41}, "most": {"r²SCAN": 1.46, "HSE06": 1.25, "DD-PBE0": 0.97, "HISS": 1.08, "HSE06, relaxed": 1.22}, "note": "At 17 of those 28 sites it rests on a form that is shallow in r²SCAN, with a filled level over the conduction edge or within 0.3 eV of it, and half or more of such forms ionised in a larger cell."}, "the formation energy at charge +1, in eV": {"sites": 27, "mean": {"r²SCAN": -1.07, "HSE06": -0.89, "DD-PBE0": -0.58, "HISS": -0.59, "HSE06, relaxed": -0.86}, "standard_deviation": {"r²SCAN": 0.23, "HSE06": 0.23, "DD-PBE0": 0.23, "HISS": 0.26, "HSE06, relaxed": 0.23}, "least": {"r²SCAN": -1.7, "HSE06": -1.46, "DD-PBE0": -1.16, "HISS": -1.17, "HSE06, relaxed": -1.43}, "most": {"r²SCAN": -0.69, "HSE06": -0.5, "DD-PBE0": -0.19, "HISS": -0.06, "HSE06, relaxed": -0.47}, "HSE06's_mean_by_the_metals": {"In2Zn": "-0.75 at 6 sites", "InZn2": "-0.81 at 8 sites", "Zn3": "-0.94 at 11 sites"}}, "the formation energy at charge −1, in eV": {"sites": 28, "mean": {"r²SCAN": 1.26, "HSE06": 1.12, "DD-PBE0": 0.81, "HISS": 0.81, "HSE06, relaxed": 1.08}, "standard_deviation": {"r²SCAN": 0.35, "HSE06": 0.38, "DD-PBE0": 0.38, "HISS": 0.38, "HSE06, relaxed": 0.38}, "least": {"r²SCAN": 0.13, "HSE06": -0.08, "DD-PBE0": -0.37, "HISS": -0.32, "HSE06, relaxed": -0.11}, "most": {"r²SCAN": 1.85, "HSE06": 1.75, "DD-PBE0": 1.44, "HISS": 1.55, "HSE06, relaxed": 1.71}, "note": "At 17 of those 28 sites it rests on a form that is shallow in r²SCAN, with a filled level over the conduction edge or within 0.3 eV of it, and half or more of such forms ionised in a larger cell."}, "the highest filled Kohn–Sham level with over 8% on H, where that is near or over the valence edge, at charge −1, from the conduction edge, in eV": {"sites": 23, "mean": {"HSE06": -1.57, "DD-PBE0": -2.27, "HISS": -2.36, "HSE06, relaxed": -1.62}, "standard_deviation": {"HSE06": 0.23, "DD-PBE0": 0.23, "HISS": 0.27, "HSE06, relaxed": 0.22}, "least": {"HSE06": -2.01, "DD-PBE0": -2.72, "HISS": -2.86, "HSE06, relaxed": -2.04}, "most": {"HSE06": -1.02, "DD-PBE0": -1.71, "HISS": -1.72, "HSE06, relaxed": -1.09}, "HSE06's_mean_by_the_metals": {"InZn2": "-1.59 at 4 sites", "Zn2": "-1.54 at 12 sites", "Zn3": "-1.39 at 3 sites"}, "note": "It leaves out any site whose level is buried in the valence band in one of these methods, and so may be too shallow. At 1 of those 23 sites it rests on a form that is shallow in r²SCAN, with a filled level over the conduction edge or within 0.3 eV of it, and half or more of such forms ionised in a larger cell."}, "the trapped electrons' Kohn–Sham level, where it's the highest filled one, at charge −1, from the conduction edge, in eV": {"sites": 28, "mean": {"r²SCAN": 0.1, "HSE06": -0.4, "DD-PBE0": -1.05, "HISS": -0.8, "HSE06, relaxed": -0.56}, "standard_deviation": {"r²SCAN": 0.29, "HSE06": 0.42, "DD-PBE0": 0.45, "HISS": 0.55, "HSE06, relaxed": 0.34}, "least": {"r²SCAN": -0.54, "HSE06": -1.32, "DD-PBE0": -2.0, "HISS": -1.96, "HSE06, relaxed": -1.33}, "most": {"r²SCAN": 0.58, "HSE06": 0.35, "DD-PBE0": -0.22, "HISS": 0.26, "HSE06, relaxed": 0.09}, "note": "It leaves out any site whose level is buried in the valence band in one of these methods, and so may be too shallow. At 26 of those 28 sites it rests on a form that is shallow in r²SCAN, with a filled level over the conduction edge or within 0.3 eV of it, and half or more of such forms ionised in a larger cell."}, "the level (+1/−1) from the conduction edge with H⁻ alone at −1, in eV": {"sites": 27, "mean": {"r²SCAN": 1.28, "HSE06": 1.13, "DD-PBE0": 0.82, "HISS": 0.78, "HSE06, relaxed": 1.1}, "standard_deviation": {"r²SCAN": 0.17, "HSE06": 0.17, "DD-PBE0": 0.17, "HISS": 0.2, "HSE06, relaxed": 0.17}, "least": {"r²SCAN": 0.97, "HSE06": 0.78, "DD-PBE0": 0.47, "HISS": 0.38, "HSE06, relaxed": 0.76}, "most": {"r²SCAN": 1.57, "HSE06": 1.4, "DD-PBE0": 1.09, "HISS": 1.08, "HSE06, relaxed": 1.38}, "note": "At 1 of those 27 sites it rests on a form that is shallow in r²SCAN, with a filled level over the conduction edge or within 0.3 eV of it, and half or more of such forms ionised in a larger cell."}, "the formation energy at charge −1 with H⁻ alone, in eV": {"sites": 27, "mean": {"r²SCAN": 1.49, "HSE06": 1.36, "DD-PBE0": 1.04, "HISS": 0.97, "HSE06, relaxed": 1.33}, "standard_deviation": {"r²SCAN": 0.22, "HSE06": 0.22, "DD-PBE0": 0.22, "HISS": 0.26, "HSE06, relaxed": 0.22}, "least": {"r²SCAN": 1.09, "HSE06": 0.96, "DD-PBE0": 0.64, "HISS": 0.56, "HSE06, relaxed": 0.93}, "most": {"r²SCAN": 1.97, "HSE06": 1.85, "DD-PBE0": 1.54, "HISS": 1.55, "HSE06, relaxed": 1.81}, "HSE06's_mean_by_the_metals": {"InZn": "1.34 at 3 sites", "InZn2": "1.24 at 4 sites", "Zn2": "1.40 at 14 sites", "Zn3": "1.46 at 3 sites"}, "note": "At 1 of those 27 sites it rests on a form that is shallow in r²SCAN, with a filled level over the conduction edge or within 0.3 eV of it, and half or more of such forms ionised in a larger cell."}, "the energy at charge −1 of the hydroxyl beside trapped electrons, over H⁻'s, in eV": {"sites": 27, "mean": {"r²SCAN": -0.14, "HSE06": -0.16, "DD-PBE0": -0.14, "HISS": 0.04, "HSE06, relaxed": -0.18}, "standard_deviation": {"r²SCAN": 0.43, "HSE06": 0.44, "DD-PBE0": 0.44, "HISS": 0.48, "HSE06, relaxed": 0.44}, "least": {"r²SCAN": -1.54, "HSE06": -1.68, "DD-PBE0": -1.66, "HISS": -1.66, "HSE06, relaxed": -1.68}, "most": {"r²SCAN": 0.66, "HSE06": 0.62, "DD-PBE0": 0.64, "HISS": 0.81, "HSE06, relaxed": 0.61}, "note": "At 25 of those 27 sites it rests on a form that is shallow in r²SCAN, with a filled level over the conduction edge or within 0.3 eV of it, and half or more of such forms ionised in a larger cell."}, "the barrier of the lowest hop found at charge +1 (the proton moves to another O), in eV": {"sites": 26, "mean": {"r²SCAN": 0.56, "HSE06": 0.58, "DD-PBE0": 0.59, "HISS": 0.62, "HSE06, relaxed": 0.58}, "standard_deviation": {"r²SCAN": 0.17, "HSE06": 0.18, "DD-PBE0": 0.18, "HISS": 0.2, "HSE06, relaxed": 0.18}, "least": {"r²SCAN": 0.22, "HSE06": 0.25, "DD-PBE0": 0.25, "HISS": 0.26, "HSE06, relaxed": 0.25}, "most": {"r²SCAN": 0.92, "HSE06": 0.96, "DD-PBE0": 0.97, "HISS": 1.03, "HSE06, relaxed": 0.96}, "HSE06's_mean_by_the_metals": {"In2Zn": "0.52 at 6 sites", "InZn2": "0.56 at 7 sites", "Zn3": "0.60 at 11 sites"}}, "log10 of the rate per second of the lowest hop found at charge +1 (the proton moves to another O), at 100 °C": {"sites": 26, "mean": {"r²SCAN": 6.2, "HSE06": 5.9, "DD-PBE0": 5.8, "HISS": 5.4, "HSE06, relaxed": 5.9}, "standard_deviation": {"r²SCAN": 2.6, "HSE06": 2.6, "DD-PBE0": 2.6, "HISS": 2.8, "HSE06, relaxed": 2.6}}, "log10 of the rate per second of the lowest hop found at charge +1 (the proton moves to another O), at 250 °C": {"sites": 26, "mean": {"r²SCAN": 8.1, "HSE06": 7.9, "DD-PBE0": 7.9, "HISS": 7.6, "HSE06, relaxed": 7.9}, "standard_deviation": {"r²SCAN": 1.8, "HSE06": 1.8, "DD-PBE0": 1.8, "HISS": 1.9, "HSE06, relaxed": 1.8}}, "log10 of the rate per second of the lowest hop found at charge +1 (the proton moves to another O), at 400 °C": {"sites": 26, "mean": {"r²SCAN": 9.2, "HSE06": 9.1, "DD-PBE0": 9.0, "HISS": 8.8, "HSE06, relaxed": 9.1}, "standard_deviation": {"r²SCAN": 1.4, "HSE06": 1.4, "DD-PBE0": 1.4, "HISS": 1.5, "HSE06, relaxed": 1.4}}, "the barrier of the lowest hop found at charge −1 (H moves among the metals), in eV": {"sites": 27, "mean": {"HSE06": 0.66, "DD-PBE0": 0.66, "HISS": 0.7, "HSE06, relaxed": 0.66}, "standard_deviation": {"HSE06": 0.35, "DD-PBE0": 0.35, "HISS": 0.42, "HSE06, relaxed": 0.34}, "least": {"HSE06": 0.23, "DD-PBE0": 0.23, "HISS": 0.21, "HSE06, relaxed": 0.22}, "most": {"HSE06": 1.81, "DD-PBE0": 1.82, "HISS": 2.01, "HSE06, relaxed": 1.8}, "HSE06's_mean_by_the_metals": {"InZn": "0.83 at 3 sites", "InZn2": "1.04 at 4 sites", "Zn2": "0.62 at 14 sites", "Zn3": "0.49 at 3 sites"}, "note": "In r²SCAN the defect would probably ionise first at 3 of them, and the hop is shallow at 7 of them, where a larger cell would probably lower its barrier."}, "log10 of the rate per second of the lowest hop found at charge −1 (H moves among the metals), at 100 °C": {"sites": 27, "mean": {"HSE06": 4.2, "DD-PBE0": 4.2, "HISS": 3.5, "HSE06, relaxed": 4.2}, "standard_deviation": {"HSE06": 4.2, "DD-PBE0": 4.2, "HISS": 5.0, "HSE06, relaxed": 4.1}}, "log10 of the rate per second of the lowest hop found at charge −1 (H moves among the metals), at 250 °C": {"sites": 27, "mean": {"HSE06": 6.7, "DD-PBE0": 6.7, "HISS": 6.2, "HSE06, relaxed": 6.7}, "standard_deviation": {"HSE06": 2.9, "DD-PBE0": 2.9, "HISS": 3.4, "HSE06, relaxed": 2.9}}, "log10 of the rate per second of the lowest hop found at charge −1 (H moves among the metals), at 400 °C": {"sites": 27, "mean": {"HSE06": 8.1, "DD-PBE0": 8.1, "HISS": 7.7, "HSE06, relaxed": 8.1}, "standard_deviation": {"HSE06": 2.2, "DD-PBE0": 2.2, "HISS": 2.6, "HSE06, relaxed": 2.2}}, "the barrier of the lowest hop found at charge −1 (from H on metal to a hydroxyl), in eV": {"sites": 7, "mean": {"HSE06": 1.05, "DD-PBE0": 1.06, "HISS": 1.25, "HSE06, relaxed": 1.05}, "standard_deviation": {"HSE06": 0.38, "DD-PBE0": 0.38, "HISS": 0.42, "HSE06, relaxed": 0.38}, "least": {"HSE06": 0.57, "DD-PBE0": 0.58, "HISS": 0.7, "HSE06, relaxed": 0.57}, "most": {"HSE06": 1.57, "DD-PBE0": 1.58, "HISS": 1.84, "HSE06, relaxed": 1.56}, "note": "In r²SCAN the defect would probably ionise first at 2 of them, and the hop is shallow at 7 of them, where a larger cell would probably lower its barrier."}, "log10 of the rate per second of the lowest hop found at charge −1 (from H on metal to a hydroxyl), at 100 °C": {"sites": 7, "mean": {"HSE06": 0.3, "DD-PBE0": 0.2, "HISS": -2.4, "HSE06, relaxed": 0.3}, "standard_deviation": {"HSE06": 5.1, "DD-PBE0": 5.1, "HISS": 5.6, "HSE06, relaxed": 5.1}}, "log10 of the rate per second of the lowest hop found at charge −1 (from H on metal to a hydroxyl), at 250 °C": {"sites": 7, "mean": {"HSE06": 4.0, "DD-PBE0": 3.9, "HISS": 2.1, "HSE06, relaxed": 4.0}, "standard_deviation": {"HSE06": 3.6, "DD-PBE0": 3.6, "HISS": 4.0, "HSE06, relaxed": 3.6}}, "log10 of the rate per second of the lowest hop found at charge −1 (from H on metal to a hydroxyl), at 400 °C": {"sites": 7, "mean": {"HSE06": 6.1, "DD-PBE0": 6.0, "HISS": 4.6, "HSE06, relaxed": 6.1}, "standard_deviation": {"HSE06": 2.8, "DD-PBE0": 2.8, "HISS": 3.1, "HSE06, relaxed": 2.8}}}